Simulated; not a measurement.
{"formula": "C21H14N2O2", "space_group": "P-1", "property": "refractive index and optical absorption", "method": {"name": "r²SCAN+rVV10 by independent particles, moved to HSE06's gap, without excitons, local fields, phonons or spin–orbit coupling", "program": "dft", "known_error": "In our tests on three crystals of molecules or rare-gas atoms the refractive index was 6 to 9% too high, partly because their relaxed cells are denser than the measured ones."}, "notes": ["Local fields, which are strong in a molecule or a molecular ion, would lower the index most along its bonds, and can halve the birefringence, though they hardly changed a carbonate's.", "The onsets rest on HSE06's gap, which is too narrow in such crystals, and leave out excitons, which lower a real edge and so take back much of that error, or reverse it. In our two tests, that gap lay 0.3 and 0.4 eV above the measured edge of absorption.", "Coordinates of k are in the reciprocal axes of the conventional cell."], "caution": "The crystal's structure or ground state is in some doubt; see the notes after the results.", "structure": {"cell": {"a": 8.212, "b": 8.629, "c": 11.226, "alpha": 76.77, "beta": 83.88, "gamma": 75.1}, "sites": [["C", "2i", -0.0045, 0.2876, 0.0636], ["C", "2i", 0.0427, 0.7202, 0.8115], ["C", "2i", 0.0783, 0.2906, 0.2603], ["C", "2i", 0.1525, 0.3047, 0.0099], ["C", "2i", 0.1665, 0.7045, 0.4155], ["C", "2i", 0.1844, 0.862, 0.384], ["C", "2i", 0.2225, 0.4349, 0.5516], ["C", "2i", 0.2356, 0.3152, 0.208], ["C", "2i", 0.2493, 0.5923, 0.5168], ["C", "2i", 0.2719, 0.3193, 0.082], ["C", "2i", 0.2872, 0.9134, 0.4529], ["C", "2i", 0.2708, 0.1609, 0.682], ["C", "2i", 0.3004, 0.3208, 0.6502], ["C", "2i", 0.3603, 0.6412, 0.5842], ["C", "2i", 0.3738, 0.8066, 0.5487], ["C", "2i", 0.3551, 0.0446, 0.7734], ["C", "2i", 0.4171, 0.3638, 0.7165], ["C", "2i", 0.4338, 0.4407, 0.2471], ["C", "2i", 0.4458, 0.525, 0.6833], ["C", "2i", 0.4943, 0.763, 0.1918], ["C", "2i", 0.475, 0.0837, 0.8355], ["H", "2i", 0.0522, 0.2826, 0.3578], ["H", "2i", 0.0907, 0.6616, 0.3626], ["H", "2i", 0.1221, 0.9465, 0.3059], ["H", "2i", 0.1654, 0.7344, 0.7725], ["H", "2i", 0.1403, 0.3996, 0.4987], ["H", "2i", 0.178, 0.3085, 0.9129], ["H", "2i", 0.1816, 0.133, 0.6304], ["H", "2i", 0.3011, 0.0387, 0.428], ["H", "2i", 0.3332, 0.9224, 0.7978], ["H", "2i", 0.3952, 0.3318, 0.0419], ["H", "2i", 0.3971, 0.7427, 0.1438], ["H", "2i", 0.4088, 0.5219, 0.1575], ["H", "2i", 0.4548, 0.8479, 0.5978], ["H", "2i", 0.4533, 1.0103, 0.0952], ["O", "2i", 0.0959, 0.724, 0.1205], ["O", "2i", 0.2777, 0.7118, 0.9659], ["N", "2i", 0.1332, 0.7175, 0.0124], ["N", "2i", 0.3484, 0.3307, 0.2852]], "relaxed_in": "r²SCAN+rVV10", "starting_structure": "a measured one from the Crystallography Open Database"}, "values": {"refractive_index_at_long_wavelengths": 2.09, "electronic_permittivity": 4.47, "refractive_index_at_589_nm": 2.34, "refractive_index_at_589_nm_by_polarisation": {"at 44° from a": 2.84, "at 46° from a": 1.78, "at 49° from b": 2.37}, "birefringence_at_long_wavelengths": 0.781, "birefringence_at_589_nm": 1.065, "abbe_number": null, "onset_of_direct_absorption_at_1_per_μm_eV": 1.88, "onset_above_band_gap_eV": 0.05, "onset_of_direct_absorption_at_10_per_μm_eV": 1.98, "direct_absorption_at_589_nm_per_μm": 22, "efficiency_of_an_ideal_solar_cell_0.5_μm_thick_by_direct_absorption_percent": 24.1}, "ground_state": {"method": "r²SCAN+rVV10", "program": "dft", "energy_above_hull_meV_per_atom": 289, "magnetic_order": "none"}, "notes_on_the_results": {"notes": ["Every transition is moved up by 0.53 eV, which makes the least direct gap 1.88 eV, as in HSE06. The band gap in HSE06 is 1.83 eV, and without phonons nothing is absorbed between the two.", "The transition across r²SCAN+rVV10's least direct gap, at a point near k = (0.49, 0.52, 0.31), is weak: its Kane energy 2|p|²/m is 0.36 eV, as a mean over polarisations. The first transition at that point whose mean Kane energy is 1 eV or more lies 2.04 eV higher.", "Some polarisation reaches 1 per μm at 1.88 eV, and at 3.22 eV all of them do, a spread of 1.34 eV. The first polarisation lies at 38° from a and the last at 55° from c, 88° apart.", "Up to 9 eV, the mean ε₂, smoothed by 0.1 eV, has 9 peaks, of which the lowest in energy and the most prominent are 4.9 at 2.1 eV, 3.0 at 3.2 eV, 6.6 at 4.3 eV and 3.4 at 5.1 eV.", "Light of 589 nm lies above the direct gap, so the index there is the real part of a complex one, which we haven't tested and which can change fast with the wavelength. The mean index doesn't rise from 656 nm to 486, where it is 2.79 and 1.95, so it has no Abbe number.", "The mean indices, the absorption, its onsets and the efficiency are from n and k averaged over the three principal polarisations, whose permittivities are the eigenvalues of the complex tensor. The electronic permittivity is the mean of those eigenvalues in the static limit, and so needn't be the mean index squared. At 589 nm the three polarisations have indices of 1.74, 2.34 and 2.92, and coefficients 4πk/λ of 0.64, 0.58 and 65 per μm. The principal polarisations aren't all linear here, so their indices differ from those of linear ones, which give the birefringence. The onsets that are given for single polarisations are for linear ones, which needn't be these. Where the polarisations differ much, a real film or powder can be far from their mean, depending on its grains' size and orientation. Strong transitions at lower photon energies push at least one polarisation's ε₁ near or below zero there. Local fields and those transitions' lifetimes would move and weaken that resonance, so the values at this wavelength are only rough.", "Sunlight (AM1.5G) offers 18.9 mA/cm² above the band gap of 1.83 eV, of which a film 500 nm thick on a mirror, with no reflection at its front, absorbs 17.2 by direct transitions. With only the radiative loss of a perfect absorber with that gap, a film's efficiency would be 24.1%.", "The remaining notes are on the crystal's structure and ground state.", "Its volume ends 7% smaller than in the measured structure from which it began. The calculation leaves out thermal and zero-point expansion.", "In our tests on crystals of molecules, so narrow a gap in r²SCAN+rVV10 was typically 25 to 40% narrower than HSE06's, which may itself be too narrow."]}, "run_times": {"this_property": ["HSE06 single point with band energies (78 atoms, 12 k-points, bands at 7 k-points): 34 s on 32 vCPUs (Intel Xeon).", "r²SCAN+rVV10 single point with independent-particle optics (78 atoms, 32 k-points, 304 bands, k·p interpolation between the k-points): 48 s on 16 vCPUs (AMD EPYC).", "r²SCAN+rVV10 single point with independent-particle optics (78 atoms, 32 k-points, 1 k-point for the optics, 93 empty bands): 38 s on 16 vCPUs (AMD EPYC).", "Together these used 41 vCPU-minutes."]}}